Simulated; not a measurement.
{"formula": "YAgSe2", "space_group": "P3m1", "property": "spin–orbit splittings at the band edges", "method": {"name": "r²SCAN with spin–orbit coupling", "program": "dft", "known_error": "In our tests on 11 semiconductors with no atom heavier than tellurium, r²SCAN's split-off energies were typically 5% under the measured ones (in Carrier and Wei, arXiv:cond-mat/0403409), while its gaps are usually too narrow, and its spin splittings have had only one test against measurement (Sakano et al., arXiv:1205.3005)."}, "notes": ["The bands, and so the gap, were made self-consistent with spin–orbit coupling, with no atom moved.", "The remaining notes are on the crystal's structure and ground state.", "r²SCAN+rVV10 puts Cu's and Ag's filled d levels too high, so such a compound's gap is typically 0.6 to 1.1 eV too narrow, and can close."], "caution": "The crystal's structure or ground state is in some doubt; see the notes after the results.", "structure": {"cell": {"a": 4.176, "c": 6.877}, "sites": [["Ag", "1a", 0, 0, 0], ["Y", "1b", "1/3", "2/3", 0.4143], ["Se", "1a", 0, 0, 0.6263], ["Se", "1c", "2/3", "1/3", 0.1753]], "relaxed_in": "r²SCAN+rVV10", "starting_structure": "a calculated one from the Open Quantum Materials Database"}, "values": {"r²SCAN_gap_without_the_coupling_eV": 2.09, "r²SCAN_gap_with_the_coupling_eV": 1.98, "valence_top_at": "Γ", "conduction_bottom_at": "L", "valence_split_off_energy_eV": 0.26, "valence_spin_splitting_meV": 0, "valence_spin_splitting_coefficient_α_eV_Å": 0.11, "conduction_spin_splitting_meV": 0, "conduction_spin_splitting_coefficient_α_eV_Å": 0.06}, "ground_state": {"method": "r²SCAN+rVV10", "program": "dft", "energy_above_hull_meV_per_atom": 33, "magnetic_order": "none"}, "notes_on_the_results": {"notes": ["Without the coupling, the valence edge at Γ has three levels within 162 meV. With it, the second pair of levels there lies 112 meV lower than the first, and the third 350 meV lower. That fits one threefold level which the crystal field has split, with a split-off energy of 259 meV, though the levels' orbitals weren't examined.", "Without the coupling, the conduction edge isn't a threefold level that lies clear of the other bands, so it gets no split-off energy.", "Spins at the valence edge: the band's two branches lie within 1 meV of each other. Near Γ they part by 2αk, with a linear coefficient α of 0.11 eV Å along [0 0 1] and next to nothing across it. The two branches carry next to no spin.", "Spins at the conduction edge: the band's two branches lie within 1 meV of each other. Near L they part by 2αk, with a linear coefficient α of 0.06 eV Å along [0 1 0] and next to nothing across it. The spins keep mostly to one axis, roughly along [2 1 1]. Their component along it makes up 92% of their squared length, with each direction of k weighted by its splitting squared. The points that are equivalent to it, or nearly, have other axes, and over them all the share is 34%. Rashba's pattern makes up 50% of the spins' squared length, with the same weights.", "The remaining notes are on the crystal's structure and ground state.", "The crystal lies 33 meV per atom above another structure of this formula, one built by analogy with a form of YAgTe₂, in space group P-42_1m.", "Another structure of this formula, one from the Materials Project in space group P2_12_12_1, lies 21 meV per atom below the crystal."]}, "run_times": {"this_property": ["r²SCAN single point, 2 runs (4 atoms): 9 s (144 k-points) and 14 s (450 k-points) on 4 vCPUs (Intel Xeon).", "r²SCAN single point with band energies, 2 runs (4 atoms, 144 k-points): 5 s (bands at 11 k-points) and 19 s (bands at 82 k-points) on 4 vCPUs (Intel Xeon).", "r²SCAN+SOC single point with band energies (4 atoms, 144 k-points, with a search for the band edges over many further k-points): 12 s on 16 vCPUs (Intel Xeon).", "Together these used 6.3 vCPU-minutes."]}}